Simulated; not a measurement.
{"formula": "Li3P7", "space_group": "P2_12_12_1", "property": "point defect", "of": {"defect": "N on P's site", "site": ["P", "4a", 0.0334, 0.9298, 0.2343]}, "method": {"name": "r²SCAN supercell at one k-point, searched from several starting structures in PBEsol, corrected for its size, and set against HSE06's band edges", "program": "VASP 6.6.1, with our DFT code for the band edges and the permittivity, and pydefect 0.10.1 for the correction"}, "notes": ["An electron that might trap itself beside it wasn't sought. Only the nearest neighbours are listed, so longer bonds may be left out.", "The remaining notes are on the crystal's structure and ground state.", "The gap in r²SCAN is typically 20 to 30% too narrow, by our tests."], "caution": "Some of these results are doubtful; see the notes after them.", "values": {"stable_charges": null, "transition_levels": null, "formation_energy_with_fermi_level_at_valence_band_top_eV": null, "formation_energy_with_fermi_level_in_mid_gap_eV": null}, "structure": {"cell": {"a": 7.625, "b": 9.831, "c": 10.536}, "sites": [["Li", "4a", 0.0703, 0.0255, 0.0147], ["Li", "4a", 0.0977, 0.801, 0.8093], ["Li", "4a", 0.1508, 0.6929, 0.3161], ["P", "4a", 0.0334, 0.9298, 0.2343], ["P", "4a", 0.0339, 0.9436, 0.566], ["P", "4a", 0.0945, 0.6334, 0.0048], ["P", "4a", 0.1265, 0.2816, 0.0046], ["P", "4a", 0.1366, 0.0483, 0.3882], ["P", "4a", 0.1841, 0.4287, 0.6178], ["P", "4a", 0.218, 0.3747, 0.1805]], "relaxed_in": "r²SCAN", "starting_structure": "a calculated one from the Materials Project"}, "ground_state": {"method": "r²SCAN", "program": "our DFT code", "energy_above_hull_meV_per_atom": 3, "magnetic_order": "none"}, "notes_on_the_results": {"notes": ["Charges from +2 to −2 were calculated, in a supercell of 80 atoms whose images lie 12.4 Å apart. There, at one mean-value k-point, away from Γ, VASP relaxed 21 defect structures with PBEsol, and then, with r²SCAN, the best at each charge that the defect held. A relaxation stops, often at its first step in the second functional, once it is predicted to gain under 4 meV more in the first or 8 meV in the second, and that gain is counted. One that runs out of steps may have up to 50 meV left. The size correction (after Kumagai and Oba) uses a static permittivity of 9.1 to 10.4 by axis. Of three sites it is on the one that is lowest at a charge of 0, by 1.08 and 1.21 eV in PBEsol. Its other charges were started only there, and on another site its levels may differ. Of the seven sites that P has, only three were calculated.", "The band edges are HSE06's, by our DFT code, 2.5 eV apart. Aligned by the mean electrostatic potential, HSE06's valence-band top lies 0.27 eV below r²SCAN's, and its conduction-band bottom 0.18 eV above r²SCAN's, whose gap is 2.08 eV with the supercell's settings. Unless it is said below, a deep level stays put while those edges move, so its depth changes by that edge's shift.", "The defect's levels aren't settled, since the search for a trapped hole found only one that has at most a quarter of its orbital on any one atom, and whose depth this method can't give.", "What follows is what came out all the same, and none of it is settled. As the Fermi level rises through the gap, the defect's charge goes from 0 to −2. (0/−2) lies 2.50 eV above the valence-band top and 0.04 eV below the conduction-band bottom. It takes more than one electron at once (negative U), and there the charge −1 lies 0.53 eV higher.", "At a charge of 0, it has 2 P at 1.69 to 1.72 Å and 1 Li at 2.05 Å, where P had 2 P at 2.15 to 2.18 Å and 1 Li at 2.51 Å, and lies 0.4 Å off the site, and 2 Li atoms have moved 0.7 to 0.9 Å towards the defect's site. At a charge of −2, it has 1 P at 1.58 Å and 1 Li at 1.88 Å, where P had 2 P at 2.15 to 2.18 Å and 1 Li at 2.51 Å (of which 1 P is now 3.35 Å away), and lies 1.0 Å off the site, and one Li atom has moved 1.8 Å towards the defect's site.", "Formation energy, not settled: 0.93 eV with the Fermi level in mid-gap (0.93 eV at the valence-band top and 0.85 eV at the conduction-band bottom), under the conditions of growth that favour the defect most, with chemical potentials, counted from the elements at 0 K, of −1.26 eV for N and −0.08 eV for P, in equilibrium with solid LiP₂ (structure by analogy), solid Li₃P₁₁ from OQMD and solid LiPN₂ from the Materials Project. These energies put the crystal 3 meV per atom above its competing phases of other formulas, which is within the functional's error, so it is taken as level with them, which narrows the chemical potentials' range or fixes them.", "That near the conduction-band bottom, and at so high a charge, (0/−2) may not lie in the gap at all, given the error of the correction for the cell's size.", "These further numbers aren't settled. At a charge of +1 the search for a trapped hole found one that is bound by 0.01 eV, but only 24% of it lies on its leading atom. The distortion that traps the hole costs 0.19 eV, so that its light would peak at 2.33 eV."], "on_the_method": {"known_error": "This sort of defect wasn't checked systematically, but donors' levels deeper than 0.1 eV were 0.4 eV from measured ones on average, and anion vacancies' 0.6 eV; formation energies were 0.5 eV off for Schottky and Frenkel pairs, nearly all in halides, and a like calculation of neutral oxygen vacancies was 0.8 eV off."}}, "run_times": {"this_property": ["Our DFT code, r²SCAN single point (40 atoms, 3×3×3 k-mesh): 8 s on 16 vCPUs (AMD EPYC).", "Our DFT code, HSE06 single point with band energies (40 atoms, 3×3×3 k-mesh, bands at 3 k-points): 4.7 min on 32 vCPUs (AMD EPYC).", "Our DFT code, r²SCAN single point with band energies (40 atoms, 36 k-points, bands at 4 k-points): 13 s on 16 vCPUs (AMD EPYC).", "Our DFT code, r²SCAN DFPT Γ-point phonons, permittivity and Born charges with their ground state (40 atoms, 24 k-points, further k-points of its own for the field's response): 3.8 min on 16 vCPUs (AMD EPYC).", "pydefect, finite-size charge corrections, 20 runs: 2 to 4 s each on 4 vCPUs (AMD EPYC), summing to 49 s.", "Its runs, timed or not, include those on the perfect crystal, and any on an element, but not those behind its hull of competing phases."]}}